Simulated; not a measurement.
{"conductor": "Os (hcp)", "space_group": "P6_3/mmc (194)", "shape": "a free-standing wire along [0001]", "atoms_in_the_bare_cut's_repeat": "Os96", "method": "Plane-wave PAW DFT in VASP, which was to relax this cut through the crystal in PBEsol and then r²SCAN, and count its open channels.", "no_result": "A run in r²SCAN gave no result, as it passed its time limit.", "run_times": ["r²SCAN relaxation of a bulk crystal, in VASP, 2 runs (2 atoms): 18 to 80 s each on 16 vCPUs (AMD EPYC, Intel Xeon).", "r²SCAN bands of a bulk crystal, in VASP (2 atoms): 145 s on 16 vCPUs (AMD EPYC).", "PBEsol relaxation of a bulk crystal, in VASP, 2 runs (2 atoms): 9 to 31 s each on 16 vCPUs (AMD EPYC, Intel Xeon).", "PBEsol bands of a bulk crystal, in VASP (2 atoms): 44 s on 16 vCPUs (Intel Xeon).", "RPBE relaxation of a bulk crystal, in VASP, 2 runs (2 atoms): 13 to 30 s each on 16 vCPUs (AMD EPYC, Intel Xeon).", "RPBE bands of a bulk crystal, in VASP (2 atoms): 77 s on 16 vCPUs (AMD EPYC).", "PBEsol relaxation of a wire, in VASP, 2 runs (96 atoms): 12,070 to 20,499 s each on 32 vCPUs (AMD EPYC, Intel Xeon).", "r²SCAN relaxation of a wire, in VASP (96 atoms): 16,195 s on 32 vCPUs (Intel Xeon).", "r²SCAN single point of a wire, in VASP, 2 runs (96 atoms): 16,990 to 18,843 s each on 32 vCPUs (AMD EPYC, Intel Xeon).", "relaxation in VASP, with no result as it passed its time limit, 2 runs: 43,204 to 60,004 s each on 32 vCPUs (AMD EPYC, Intel Xeon)."]}